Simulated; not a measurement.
{"material": "amorphous Al₀.₆Sr₀.₄O₁.₃ on GaN", "family": "amorphous insulators on GaN and silicon carbide", "design": {"channel": "GaN", "host": "Al", "guest": "Sr", "share": 0.4, "nitrogen": 0}, "what": "one cell of amorphous Al₀.₆Sr₀.₄O₁.₃", "formula": "Al30Sr20O65", "method": "Quenched from the melt with the learned potential PET-MAD, which also gave the vibrations, and relaxed with its cell in r²SCAN (our DFT code). The gap with vibrations is from one snapshot, so its difference from the gap at rest is noisy. A gap is at Γ. It passes over one filled level for every 20 anions, and up to as many empty ones that are spread over fewer than ten atoms. Our DFT code is version 0.2.0, and VASP is version 6.6.1, in our patched build r10. PET-MAD gives forces in two ways, as the gradient of its energy and by a quicker direct prediction, which needn't agree with it. This cell was quenched with the gradient, and the glasses in the method's own check against measurements with the direct forces. The optical permittivity is from r²SCAN in VASP.", "check_against_measurements": {"summary": "Barriers for holes were compared with 18 photoemission values from three groups, mostly of simple oxides on GaN. A change of insulator within one group's values was 0.63 eV off, against 1.03 eV for predicting no change, but among the metal oxides alone it was hardly better than predicting no change. Barriers for electrons failed the same check (1.6 eV off, no better than no change), and oxynitrides, the interface's own dipole and the other properties are unchecked.", "properties": {"barrier for holes": {"bar": "missed, with an error in a change of 0.63 eV, where 0.5 was allowed and predicting no change gives 1.03", "least_change_taken_as_resolved": "0.65 eV"}}, "failed": {"barrier for electrons": "an error in a change of 1.63 eV, against a bar of 0.50 and 1.60 for predicting no change"}}, "known_limit": "Against 12 measured cases on GaN and SiC, ten of this method's conduction edges were within about 0.8 eV, as often high as low. MgO's was about 3 eV too low, and that of an oxide of Al and Ti 1.5 eV too high. So a change in the barrier for electrons between insulators was no better than predicting none.", "caveats": ["By our own rule, a cell is partly crystallised if its cations' strongest Bragg peak is over half a perfect crystal's. Glassy ones have 0.15 to 0.4 of it, and some lie between.", "The hybrid's gaps of these glasses can miss those of real films by about 2 eV either way. Silica's is 9.9 eV against a measured 8.9 (Afanas'ev and Stesmans, 2000), and MgO's barriers on GaN are 2.3 eV for holes and 0.1 for electrons, against a measured 1.2 and 2.8 (Supardan and colleagues, 2019)."], "quench_ps": 13.8, "partly_crystallised": false, "density_g_cm3": 3.401, "optical_permittivity_zz": 2.692, "gap_ev": {"r2scan": 3.787, "hse06": 4.793, "dielectric_dependent_pbe0": 6.652, "dielectric_dependent_pbe0_with_vibrations": 6.331}, "cations": {"Al": {"anions_around": 4.0, "median_bond_angstrom": 1.762}, "Sr": {"anions_around": 6.1, "median_bond_angstrom": 2.568}}, "largest_force_left_ev_angstrom": 0.039, "structure_from_learned_potential": {"lattice_angstrom": [[11.953, 0.0, 0.0], [0.0, 11.953, 0.0], [0.0, 0.0, 11.953]], "sites_fractional": [["Al", 0.7848, 0.3669, 0.8192], ["O", 0.0724, 0.0943, 0.0732], ["O", 0.8437, 0.24, 0.7792], ["O", 0.6886, 0.0773, 0.7101], ["O", 0.2565, 0.1518, 0.7928], ["O", 0.8914, 0.1231, 0.5816], ["Al", 0.1004, 0.5762, 0.1426], ["Al", 0.4045, 0.2844, 0.022], ["O", 0.0573, 0.5724, 0.4765], ["Sr", 0.8584, 0.5319, 0.1757], ["O", 0.397, 0.3537, 0.7556], ["O", 0.6471, 0.5758, 0.9384], ["Sr", 0.5823, 0.2289, 0.8233], ["Sr", 0.2617, 0.0627, 0.9931], ["Sr", 0.0642, 0.2976, 0.1029], ["O", 0.8574, 0.214, 0.0974], ["O", 0.4518, 0.166, 0.9533], ["Sr", 0.2107, 0.4559, 0.583], ["Sr", 0.828, 0.2028, 0.2983], ["O", 0.467, 0.7697, 0.1571], ["Al", 0.4414, 0.8507, 0.0396], ["Al", 0.9631, 0.7327, 0.0165], ["O", 0.845, 0.65, 0.0046], ["O", 0.5365, 0.2058, 0.6214], ["Al", 0.7812, 0.6121, 0.8754], ["Al", 0.2311, 0.6994, 0.9682], ["O", 0.9094, 0.4092, 0.3446], ["O", 0.2427, 0.044, 0.2097], ["O", 0.7454, 0.8186, 0.4871], ["O", 0.3492, 0.7809, 0.3594], ["O", 0.0561, 0.8264, 0.5372], ["O", 0.0084, 0.6954, 0.1609], ["Sr", 0.3127, 0.442, 0.2261], ["O", 0.7634, 0.4722, 0.5594], ["Al", 0.3298, 0.038, 0.7364], ["Al", 0.2693, 0.2976, 0.8184], ["O", 0.4893, 0.4037, 0.9999], ["O", 0.5969, 0.6175, 0.6932], ["O", 0.8127, 0.606, 0.3812], ["Al", 0.6273, 0.4511, 0.0137], ["Al", 0.3069, 0.1692, 0.254], ["O", 0.3795, 0.06, 0.5983], ["Sr", 0.0722, 0.5244, 0.8445], ["O", 0.1974, 0.2631, 0.2793], ["O", 0.7113, 0.0592, 0.4078], ["O", 0.8475, 0.83, 0.2925], ["Al", 0.6474, 0.9316, 0.4573], ["Al", 0.8353, 0.1006, 0.7177], ["O", 0.253, 0.6906, 0.5522], ["O", 0.3023, 0.8279, 0.996], ["Al", 0.7927, 0.4668, 0.4167], ["Al", 0.328, 0.1565, 0.4985], ["Al", 0.3464, 0.6637, 0.4443], ["Sr", 0.8594, 0.6511, 0.6085], ["O", 0.5216, 0.4363, 0.5552], ["Al", 0.1042, 0.6878, 0.556], ["O", 0.5694, 0.9366, 0.5803], ["O", 0.385, 0.247, 0.1605], ["Al", 0.1159, 0.2167, 0.3941], ["Al", 0.6385, 0.4926, 0.6369], ["Al", 0.5096, 0.7594, 0.305], ["O", 0.2744, 0.6059, 0.8694], ["Al", 0.0941, 0.0508, 0.2115], ["O", 0.182, 0.1228, 0.4889], ["O", 0.0843, 0.7324, 0.938], ["O", 0.7113, 0.3377, 0.9553], ["O", 0.6667, 0.098, 0.9852], ["O", 0.9359, 0.0198, 0.7874], ["O", 0.2328, 0.9325, 0.7266], ["O", 0.1107, 0.4902, 0.2597], ["O", 0.3278, 0.5183, 0.4194], ["O", 0.9097, 0.8619, 0.064], ["O", 0.648, 0.709, 0.2664], ["O", 0.7026, 0.3584, 0.3709], ["O", 0.0298, 0.4902, 0.0491], ["Sr", 0.2554, 0.9028, 0.5226], ["Al", 0.4763, 0.4964, 0.4251], ["O", 0.6423, 0.2378, 0.1825], ["Sr", 0.7213, 0.2379, 0.5505], ["Sr", 0.5416, 0.0659, 0.2511], ["Sr", 0.054, 0.8476, 0.7585], ["O", 0.5563, 0.8925, 0.3495], ["O", 0.0198, 0.1324, 0.3149], ["Sr", 0.9206, 0.9573, 0.452], ["Sr", 0.2483, 0.8243, 0.2025], ["O", 0.447, 0.9931, 0.0757], ["O", 0.0847, 0.3395, 0.4666], ["O", 0.1525, 0.3574, 0.7539], ["O", 0.4964, 0.4216, 0.3036], ["O", 0.6749, 0.4617, 0.1501], ["O", 0.3317, 0.2956, 0.5396], ["O", 0.5558, 0.8701, 0.9445], ["O", 0.475, 0.027, 0.7911], ["Al", 0.5414, 0.0576, 0.6532], ["Al", 0.9554, 0.831, 0.2025], ["O", 0.8003, 0.728, 0.7895], ["O", 0.6612, 0.3882, 0.738], ["Sr", 0.8965, 0.0463, 0.9812], ["O", 0.3897, 0.1335, 0.3686], ["Al", 0.0422, 0.4588, 0.3866], ["O", 0.0507, 0.6503, 0.6868], ["Al", 0.5305, 0.0316, 0.9543], ["Al", 0.7547, 0.7387, 0.3604], ["Sr", 0.4555, 0.5416, 0.834], ["Al", 0.7178, 0.2214, 0.0554], ["O", 0.228, 0.6344, 0.1063], ["O", 0.4964, 0.6445, 0.421], ["O", 0.063, 0.9128, 0.2506], ["O", 0.2672, 0.3073, 0.9679], ["Al", 0.6191, 0.3687, 0.2497], ["Sr", 0.6762, 0.7572, 0.0779], ["O", 0.8545, 0.4937, 0.8244], ["Sr", 0.0702, 0.1838, 0.6736], ["Al", 0.4479, 0.3214, 0.6199], ["Sr", 0.6275, 0.8144, 0.7339]]}, "structure_after_r2scan": {"lattice_angstrom": [[12.414, -0.184, 0.351], [-0.184, 11.397, 0.248], [0.351, 0.248, 12.447]], "sites_fractional": [["Al", 0.7645, 0.3601, 0.8133], ["O", 0.0649, 0.1097, 0.0782], ["O", 0.8198, 0.2248, 0.7931], ["O", 0.7131, 0.0315, 0.7252], ["O", 0.2579, 0.1384, 0.795], ["O", 0.9025, 0.1038, 0.601], ["Al", 0.0969, 0.5781, 0.1542], ["Al", 0.4145, 0.2898, 0.0118], ["O", 0.0494, 0.5657, 0.4907], ["Sr", 0.8617, 0.4735, 0.1309], ["O", 0.3938, 0.3572, 0.7446], ["O", 0.6549, 0.5977, 0.9142], ["Sr", 0.5918, 0.1649, 0.8086], ["Sr", 0.2768, 0.0542, 0.9893], ["Sr", 0.1377, 0.3038, 0.0916], ["O", 0.8408, 0.2548, 0.1041], ["O", 0.4716, 0.155, 0.9694], ["Sr", 0.2, 0.4435, 0.5808], ["Sr", 0.8385, 0.2179, 0.2939], ["O", 0.4748, 0.7476, 0.1802], ["Al", 0.4491, 0.8484, 0.0761], ["Al", 0.9685, 0.7308, 0.02], ["O", 0.862, 0.6419, 0.9806], ["O", 0.5287, 0.1917, 0.6194], ["Al", 0.7924, 0.6212, 0.8591], ["Al", 0.2381, 0.7099, 0.9814], ["O", 0.9175, 0.4157, 0.3444], ["O", 0.2327, 0.0581, 0.1968], ["O", 0.7407, 0.8345, 0.4829], ["O", 0.3105, 0.796, 0.3763], ["O", 0.0388, 0.8142, 0.5477], ["O", 0.9901, 0.6806, 0.1596], ["Sr", 0.3181, 0.4712, 0.2389], ["O", 0.7542, 0.4232, 0.5385], ["Al", 0.302, 0.0205, 0.7226], ["Al", 0.2746, 0.2905, 0.8105], ["O", 0.4876, 0.4212, 0.9794], ["O", 0.6309, 0.6071, 0.6685], ["O", 0.8187, 0.6172, 0.4201], ["Al", 0.6204, 0.4686, 0.992], ["Al", 0.3029, 0.1786, 0.2453], ["O", 0.3513, 0.05, 0.5779], ["Sr", 0.0985, 0.5262, 0.8552], ["O", 0.199, 0.2717, 0.2838], ["O", 0.7133, 0.0815, 0.4022], ["O", 0.8578, 0.8412, 0.3009], ["Al", 0.6504, 0.9431, 0.4447], ["Al", 0.8448, 0.0846, 0.736], ["O", 0.2413, 0.6798, 0.562], ["O", 0.3208, 0.836, 0.0172], ["Al", 0.7972, 0.4698, 0.4051], ["Al", 0.3113, 0.1603, 0.4843], ["Al", 0.3346, 0.6726, 0.4512], ["Sr", 0.869, 0.6031, 0.6171], ["O", 0.5211, 0.4351, 0.5487], ["Al", 0.0977, 0.6772, 0.5696], ["O", 0.5696, 0.9526, 0.5608], ["O", 0.3665, 0.2737, 0.1464], ["Al", 0.1094, 0.2151, 0.3898], ["Al", 0.6425, 0.4687, 0.6223], ["Al", 0.5356, 0.7574, 0.3079], ["O", 0.2855, 0.6166, 0.8857], ["Al", 0.0888, 0.0536, 0.2069], ["O", 0.173, 0.1195, 0.4802], ["O", 0.0956, 0.7402, 0.9501], ["O", 0.7003, 0.3471, 0.9508], ["O", 0.6794, 0.098, 0.0267], ["O", 0.9484, 0.0271, 0.81], ["O", 0.1852, 0.9425, 0.7053], ["O", 0.1216, 0.5066, 0.2749], ["O", 0.3295, 0.5187, 0.4299], ["O", 0.9103, 0.8602, 0.0683], ["O", 0.6668, 0.7066, 0.2796], ["O", 0.7204, 0.3981, 0.3138], ["O", 0.0502, 0.4811, 0.0601], ["Sr", 0.2175, 0.9044, 0.5133], ["Al", 0.4728, 0.5051, 0.4293], ["O", 0.6158, 0.271, 0.1682], ["Sr", 0.7287, 0.1993, 0.5656], ["Sr", 0.5445, 0.0961, 0.2771], ["Sr", 0.0191, 0.8327, 0.7613], ["O", 0.5671, 0.9009, 0.3434], ["O", 0.0192, 0.1263, 0.3167], ["Sr", 0.9225, 0.9518, 0.4593], ["Sr", 0.2479, 0.8334, 0.215], ["O", 0.4515, 0.9928, 0.1315], ["O", 0.0795, 0.3354, 0.4644], ["O", 0.1584, 0.3498, 0.7616], ["O", 0.4997, 0.4435, 0.3064], ["O", 0.6579, 0.5051, 0.1201], ["O", 0.3329, 0.2908, 0.5445], ["O", 0.5617, 0.888, 0.9884], ["O", 0.437, 0.9989, 0.7544], ["Al", 0.4849, 0.0429, 0.6229], ["Al", 0.9527, 0.8261, 0.2007], ["O", 0.8247, 0.7378, 0.7675], ["O", 0.6508, 0.3634, 0.731], ["Sr", 0.8979, 0.0681, 0.993], ["O", 0.3755, 0.1447, 0.3579], ["Al", 0.0414, 0.4634, 0.3913], ["O", 0.052, 0.6285, 0.6987], ["Al", 0.5482, 0.0379, 0.0261], ["Al", 0.7649, 0.7434, 0.37], ["Sr", 0.4587, 0.5508, 0.8158], ["Al", 0.7096, 0.2421, 0.0626], ["O", 0.2221, 0.6442, 0.1154], ["O", 0.4828, 0.6637, 0.4222], ["O", 0.066, 0.9038, 0.2351], ["O", 0.2869, 0.2912, 0.9517], ["Al", 0.6143, 0.4084, 0.2307], ["Sr", 0.6811, 0.732, 0.0817], ["O", 0.8392, 0.4908, 0.8026], ["Sr", 0.0802, 0.1506, 0.6856], ["Al", 0.4454, 0.3146, 0.6183], ["Sr", 0.6655, 0.8213, 0.6884]]}, "run_times": ["r²SCAN and HSE06 on the channel's crystal in our DFT code (4 atoms): 11 s on 16 vCPUs (Intel Xeon).", "melt and quench of the insulator on the channel with PET-MAD, 10 runs (299 atoms): 1,103 to 1,937 s each on 16 vCPUs (AMD EPYC).", "r²SCAN relaxation of the stack in our DFT code, 10 runs (389 atoms): 391 to 664 s each on 16 vCPUs (AMD EPYC, Intel Xeon).", "melt, quench and vibrations of the glass with PET-MAD, on its energy's gradient, 6 runs (115 atoms): 4,241 to 4,320 s each on 4 vCPUs (AMD EPYC).", "r²SCAN relaxation of the glass in our DFT code, 6 runs (115 atoms): 135 to 462 s each on 16 vCPUs (AMD EPYC, Intel Xeon).", "levels of the glass in our DFT code, once with HSE06 and twice with dielectric-dependent PBE0, 6 runs (115 atoms): 207 to 743 s each on 16 vCPUs (AMD EPYC, Intel Xeon)."]}